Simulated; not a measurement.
{"formula": "ScIn4I7", "space_group": "C2/m", "property": "electric field gradients and quadrupole couplings", "method": {"name": "r²SCAN+rVV10", "program": "dft", "known_error": "In our tests on 74 crystals, 83 quadrupole couplings of various elements lay typically 10% from the measured ones, and within 25% four times in five, though small ones can be far off."}, "notes": ["The gradients are for atoms at rest. Vzz is the tensor's principal value of largest size. A coupling is the size of eQVzz/h, for the isotope's tabulated quadrupole moment Q (Stone, IAEA, INDC(NDS)-0833, 2021). A site's number counts its element's sites in the structure's order.", "Spin–orbit coupling is left out, which can move the gradients at and beside In and I. In our tests it moved some heavy elements' by next to nothing, and Bi's in Bi₂Se₃ by over half.", "The remaining notes are on the crystal's structure and ground state.", "The gap of a halide in r²SCAN+rVV10 is typically 25 to 35% too narrow, by our tests."], "caution": "Some of these results are doubtful; see the notes after them.", "values": {"sites": {"Sc": {"Vzz_1e21_V_per_m2": 2.07, "asymmetry": 0.16, "isotope": "45Sc", "quadrupole_coupling_size_MHz": 11.0, "highest_NQR_line_MHz": 2.36}, "In1": {"Vzz_1e21_V_per_m2": 4.62, "asymmetry": 0.85, "isotope": "115In", "quadrupole_coupling_size_MHz": 86.2, "highest_NQR_line_MHz": 13.5}, "In2": {"Vzz_1e21_V_per_m2": -8.19, "asymmetry": 0.21, "isotope": "115In", "quadrupole_coupling_size_MHz": 153, "highest_NQR_line_MHz": 25.4}, "I1": {"Vzz_1e21_V_per_m2": 23.1, "asymmetry": 0.36, "Vzz_axis": "along b (towards a neighbouring Sc)", "isotope": "127I", "quadrupole_coupling_size_MHz": 384, "highest_NQR_line_MHz": 112}, "I2": {"Vzz_1e21_V_per_m2": -14.3, "asymmetry": 0.82, "Vzz_axis": "at 86° to its shortest bond (to Sc)", "isotope": "127I", "quadrupole_coupling_size_MHz": 238, "highest_NQR_line_MHz": 65.0}, "I3": {"Vzz_1e21_V_per_m2": -12.8, "asymmetry": 0.45, "Vzz_axis": "at 87° to its shortest bond (to Sc)", "isotope": "127I", "quadrupole_coupling_size_MHz": 214, "highest_NQR_line_MHz": 61.8}, "I4": {"Vzz_1e21_V_per_m2": 8.77, "asymmetry": 0.01, "Vzz_axis": "at 12° to its shortest bond (to In)", "isotope": "127I", "quadrupole_coupling_size_MHz": 146, "highest_NQR_line_MHz": 43.8}}}, "structure": {"cell": {"a": 21.403, "b": 5.63, "c": 8.017, "beta": 105.98}, "sites": [["Sc", "2a", 0, 0, 0], ["In", "4i", 0.3153, 0, 0.7523], ["In", "4i", 0.4262, 0, 0.3591], ["I", "2b", 0, 0.5, 0], ["I", "4i", 0.0781, 0, 0.3554], ["I", "4i", 0.1176, 0, 0.8926], ["I", "4i", 0.2774, 0, 0.3304]], "relaxed_in": "r²SCAN+rVV10", "starting_structure": "a calculated one from the Alexandria database"}, "ground_state": {"method": "r²SCAN+rVV10", "program": "dft", "energy_above_hull_meV_per_atom": 57, "magnetic_order": "none"}, "notes_on_the_results": {"notes": ["By Löwdin's projections, I1's p orbital along the axis of Vzz holds 1.67 electrons, and the two across it 1.79 each on average; I2's p orbital along the axis of Vzz holds 1.83 electrons, and the two across it 1.74 each on average; I3's p orbital along the axis of Vzz holds 1.81 electrons, and the two across it 1.74 each on average. These counts move charge from anions to cations, so they compare only between sites with like neighbours, and to about 0.03 electron. In our tests an imbalance of under 0.2 electron followed the gradient poorly.", "Where the asymmetry is near 1, Vzz's sign and axis say little."]}, "run_times": {"this_property": ["r²SCAN+rVV10 single point with electric field gradients (12 atoms, 100 k-points): 23 s on 16 vCPUs (Intel Xeon).", "r²SCAN+rVV10 single point (12 atoms, 100 k-points): 23 s on 16 vCPUs (Intel Xeon).", "Together these used 12 vCPU-minutes."]}}